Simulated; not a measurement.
{"series": "The step along [001] on Cu(110)", "what_changes": "the terraces' width", "about": "These values are gathered from the members' own records, and the series may have further members that aren't given here. A pair of members is compared in the methods that have both. The methods disagree on it if two put it in opposite orders, each by more than any stated margin, and it's otherwise too close to tell if one is within that margin. Signs are counted likewise. A percentage is null where the mean size is within the margin. Agreement between methods doesn't show that they're right.", "quantities": [{"quantity": "the step's energy, in meV/Å", "methods_and_checks": ["Single points in VASP on PBEsol's structures, each stretched to the method's own bulk lattice, at 0 K and with no reconstruction. The slabs are about 18 Å thick, with 0.3 eV of smearing. The method missed our check against 13 measured step energies: r²SCAN+rVV10 was within 20% on Cu, Ag, Pt and Pb, but far off on TiN(111) and Nb(110). Its dipoles were 28% and 76% under two measured ones."], "members": [{"member": "3.8 Å, on (210)", "r²SCAN+rVV10": 49.5, "PBEsol": 46.4, "RPBE": 33.3, "LDA": 50.1}, {"member": "6.3 Å, on (320)", "note": "The thinner slab moves PBEsol's dipole of 0.033 debye by 0.021, so the dipoles are only rough.", "r²SCAN+rVV10": 48.0, "PBEsol": 45.6, "RPBE": 33.6, "LDA": 49.5}, {"member": "8.8 Å, on (430)", "note": "The thinner slab moves PBEsol's dipole of 0.023 debye by 0.016, so the dipoles are only rough.", "r²SCAN+rVV10": 47.9, "PBEsol": 45.6, "RPBE": 31.8, "LDA": 49.1}, {"member": "13.9 Å, on (650)", "note": "The thinner slab moves PBEsol's dipole of 0.002 debye by 0.009, so the dipoles are only rough.", "r²SCAN+rVV10": 49.1, "PBEsol": 45.9, "RPBE": 32.6, "LDA": 49.5}], "agreement": {"margin": 3.0, "all methods": {"on_each_member's_sign": {"agree": 4, "disagree": 0}, "on_each_pair's_order": {"agree": 0, "disagree": 0, "too_close_to_tell": 6}}, "PBEsol against r²SCAN+rVV10": {"on_each_member's_sign": {"agree": 4, "disagree": 0}, "on_each_pair's_order": {"agree": 0, "disagree": 0, "too_close_to_tell": 6}, "mean_difference": -2.75, "mean_absolute_difference_as_percent_of_the_mean_size": 5.7, "mean_absolute_difference_in_changes_between_members_as_percent_of_their_mean_size": null}, "RPBE against r²SCAN+rVV10": {"on_each_member's_sign": {"agree": 4, "disagree": 0}, "on_each_pair's_order": {"agree": 0, "disagree": 0, "too_close_to_tell": 6}, "mean_difference": -15.8, "mean_absolute_difference_as_percent_of_the_mean_size": 32.5, "mean_absolute_difference_in_changes_between_members_as_percent_of_their_mean_size": null}, "LDA against r²SCAN+rVV10": {"on_each_member's_sign": {"agree": 4, "disagree": 0}, "on_each_pair's_order": {"agree": 0, "disagree": 0, "too_close_to_tell": 6}, "mean_difference": 0.925, "mean_absolute_difference_as_percent_of_the_mean_size": 1.9, "mean_absolute_difference_in_changes_between_members_as_percent_of_their_mean_size": null}}}, {"quantity": "the step's dipole, in debye for each period", "methods_and_checks": ["Single points in VASP on PBEsol's structures, each stretched to the method's own bulk lattice, at 0 K and with no reconstruction. The slabs are about 18 Å thick, with 0.3 eV of smearing. The method missed our check against 13 measured step energies: r²SCAN+rVV10 was within 20% on Cu, Ag, Pt and Pb, but far off on TiN(111) and Nb(110). Its dipoles were 28% and 76% under two measured ones."], "members": [{"member": "3.8 Å, on (210)"}, {"member": "6.3 Å, on (320)", "note": "The thinner slab moves PBEsol's dipole of 0.033 debye by 0.021, so the dipoles are only rough.", "r²SCAN+rVV10": 0.033, "PBEsol": 0.033, "RPBE": 0.032, "LDA": 0.032}, {"member": "8.8 Å, on (430)", "note": "The thinner slab moves PBEsol's dipole of 0.023 debye by 0.016, so the dipoles are only rough.", "r²SCAN+rVV10": 0.024, "PBEsol": 0.023, "RPBE": 0.023, "LDA": 0.023}, {"member": "13.9 Å, on (650)", "note": "The thinner slab moves PBEsol's dipole of 0.002 debye by 0.009, so the dipoles are only rough.", "r²SCAN+rVV10": 0.0, "PBEsol": 0.002, "RPBE": 0.006, "LDA": 0.001}]}]}